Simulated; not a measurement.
{"property": "binding energies and charge levels of a defect pair", "host": "α-quartz SiO₂", "formula": "SiO2", "space_group": "P3_221", "defect": "Ga on a site of Si next to Zr on a site of Si", "symbol": "Ga_Si–Zr_Si", "method": "The defects' values and the gaps are calculated by DFT, and not measured. The main ones are the hybrid HSE06's, with PBE0's and r²SCAN's beside them where those were obtained. The program is the DFT code, a plane-wave PAW code, at 420 eV, with one mean-value k-point in each supercell. In every functional the cell is held at r²SCAN's lattice, and the host's sites and the distances between them are r²SCAN's. At each charge r²SCAN relaxed many starts in the small cell (sites, bonds made or broken, spins and random moves), and the best of those in the main cell. HSE06 then relaxed the best few at the charges that might be stable, with further starts where a carrier might settle on one atom. PBE0, whose gap is wider, relaxed HSE06's lowest states again. Charged cells have Kumagai and Oba's correction (Phys. Rev. B 89, 195205), by our own code, with the static permittivity. Band edges are the perfect crystal's in the same functional, a hybrid's from a coarse mesh plus r²SCAN's change to a fine one, and they aren't shifted to the measured gap. As a check of the size, r²SCAN's lowest structures were relaxed again in the large cell. There is no spin–orbit coupling, dispersion term or vibrational energy. Each run's spin is collinear and fixed. Open shells with no net spin were tried only on dangling bonds in a covalent crystal, or where some moments had turned over by themselves. Holes on separate anions were mostly tried only with parallel spins, so their net spin is undecided.", "known_error": "Against 60 measured levels of pairs, most of them in Si and none a deep one in an oxide, this method's HSE06 missed by 0.09 eV on average and by at most 0.42, so close levels or spins may be in the wrong order, and 14 of the 60 came out metastable or at or beyond a band's edge. Against 18 measured binding energies HSE06 missed by 0.21 eV on average and by at most 0.74, nearly always binding too strongly. Other functionals' values weren't checked against measurements. Levels in wide-gap oxides and nitrides are probably less sure, since they move with the share of exact exchange. The large cell moved about 95% of r²SCAN's levels and bindings by 0.09 eV or less, though it tends to move a layered host's further. Searching 61 defects again, with three times the random moves, found a lower state in HSE06 for 5 of them, by 0.2 to 0.5 eV, and at 7 of 183 stable charges.", "definitions": "The two parts are nearest neighbours of their kinds of site, and an interstitial lies beside its partner or on an atom beside it. A binding energy is the separate parts' energy less the pair's, so it's positive where they attract. At a fixed charge the parts share it in the cheapest way that their counted states allow, which may leave a hole (h⁺) or an electron (e⁻) to the crystal. At a given Fermi level each has its own stable charge, and electrons come and go at that level. A neutral defect is the lowest of its neutral state and its charged ones with their carriers given to the crystal, at the band's edge or self-trapped. Each charge has the lowest sites, shape and spin that were found for it, so a level may join states on unlike sites. Levels are thermodynamic. Stable charges, structures and unlabelled values are HSE06's. A level at or just beyond an edge is of a localised state, and may lie inside the real gap, above all where HSE06's is too narrow. Another functional's values are for the same charges, from its own valence band, and may lie outside its own gap. They're left out where no such state was obtained in it, or its lowest isn't counted. A state isn't counted if a carrier has over 30% of its weight spread on the far half of the atoms, so shallow, hydrogen-like levels are missing, and such a donor or acceptor shows as charged across the gap. Nor is one in which the host breaks down at an extreme charge, by joining its anions with more holes than the parts bring or by further atoms leaving their sites, though most that have a milder charge's shape do count, as do most pairs with v_O at +2. Such states weren't searched in full. A state's energy is its cell's less the perfect cell's, with its electrons exchanged at the valence band's top and no reservoir for its atoms. Its nearest atoms are in Å from its middle. An atom's moment is the spin in its share of the cell, which can be a neighbour's dangling bond's. A small v is a vacancy.", "notes_with_values_in_HSE06_unless_they_name_another_method": ["Some of these results are doubtful; see the notes after them."], "band_gap_eV": {"HSE06": 7.78, "PBE0": 8.55, "r2SCAN": 6.6}, "binding_energies": {"at_fixed_charge": [{"reaction": "Ga_Si(+1) + Zr_Si(0) → Ga_Si–Zr_Si(+1)", "doubt": "Undecided, since in HSE06 it would move by +1.2 eV with the rearranged states that aren't counted.", "binding_eV": {"HSE06": 0.28, "PBE0": 0.29}}, {"reaction": "Ga_Si(0) + Zr_Si(0) → Ga_Si–Zr_Si(0)", "binding_eV": {"HSE06": 0.14, "PBE0": 0.14, "r2SCAN": 0.05, "r2SCAN_in_the_large_cell": 0.03}}, {"reaction": "Ga_Si(-1) + Zr_Si(0) → Ga_Si–Zr_Si(-1)", "binding_eV": {"HSE06": -0.13, "PBE0": -0.13, "r2SCAN": -0.11, "r2SCAN_in_the_large_cell": -0.08}}], "by_fermi_level_in_HSE06": [{"fermi_level": "the valence band's top", "reaction": "Ga_Si(+1) + Zr_Si(0) → Ga_Si–Zr_Si(+1)", "doubt": "Undecided, since in HSE06 it would move by +2.1 eV with the rearranged states that aren't counted.", "binding_eV": {"HSE06": 0.28}}, {"fermi_level": "mid-gap", "reaction": "Ga_Si(-1) + Zr_Si(0) → Ga_Si–Zr_Si(-1)", "binding_eV": {"HSE06": -0.13}}, {"fermi_level": "the conduction band's bottom", "reaction": "Ga_Si(-1) + Zr_Si(-1) → Ga_Si–Zr_Si(-1) + e⁻", "binding_eV": {"HSE06": -0.41}}], "between_neutral_defects_in_HSE06": {"binding_eV": {"HSE06": 0.14}, "with_their_carriers_in_the_crystal": []}}, "stable_charges_in_HSE06": [1, 0, -1], "charge_transition_levels": [{"transition": "(+1/0)", "above_valence_band_eV": {"HSE06": 0.29, "PBE0": 0.69}, "below_conduction_band_in_HSE06_eV": 7.5}, {"transition": "(0/-1)", "above_valence_band_eV": {"HSE06": 1.66, "PBE0": 2.05, "r2SCAN": 0.96, "r2SCAN_in_the_large_cell": 0.92}, "below_conduction_band_in_HSE06_eV": 6.13}], "parts_alone": {"Ga_Si": {"stable_charges_in_HSE06": [1, 0, -1], "charge_transition_levels": [{"transition": "(+1/0)", "above_valence_band_eV": {"HSE06": 0.15, "PBE0": 0.53, "r2SCAN": -0.18, "r2SCAN_in_the_large_cell": -0.16}, "below_conduction_band_in_HSE06_eV": 7.63}, {"transition": "(0/-1)", "above_valence_band_eV": {"HSE06": 1.38, "PBE0": 1.77, "r2SCAN": 0.79, "r2SCAN_in_the_large_cell": 0.81}, "below_conduction_band_in_HSE06_eV": 6.4}]}, "Zr_Si": {"stable_charges_in_HSE06": [0, -1], "charge_transition_levels": [{"transition": "(0/-1)", "above_valence_band_eV": {"HSE06": 7.5, "PBE0": 7.9, "r2SCAN": 6.55, "r2SCAN_in_the_large_cell": 6.57}, "below_conduction_band_in_HSE06_eV": 0.28}]}}, "states": [{"method": "HSE06", "charge": 2, "stable_for_fermi_levels_eV": null, "net_spin_μB": 3, "structure": "One Zr lies between the sites, with 6 O at 1.89 to 2.76 Å. One Ga lies on a 4-fold site of Si, with 4 O at 1.72 to 1.92 Å. A 4-fold site of Si is empty, 1.54 Å from the Zr and 3.10 Å from the Ga. Those two atoms are 4.46 Å apart. Its largest moments, in μB, are 1.55 on O, 0.82 on O and 0.39 on O.", "energy_eV": {"HSE06": -6690.799}, "of_which_Kumagai_Oba_correction_eV": 1.648}, {"method": "HSE06", "charge": 1, "stable_for_fermi_levels_eV": [0.0, 0.29], "net_spin_μB": 2, "structure": "One Zr lies between the sites, with 6 O at 1.88 to 2.83 Å. One Ga lies on a 4-fold site of Si, with 4 O at 1.75 to 1.94 Å. A 4-fold site of Si is empty, 1.55 Å from the Zr and 3.23 Å from the Ga. Those two atoms are 4.63 Å apart. Its largest moments, in μB, are 1.57 on O and 0.39 on O.", "energy_eV": {"HSE06": -6691.203}, "of_which_Kumagai_Oba_correction_eV": 0.545, "nearest_atoms": ["Zr -0.11 1.66 1.18", "Ga 0.57 -2.07 -1.48", "O 1.54 -2.44 -0.07", "O -1.38 0.34 1.80", "O -0.66 -3.17 -2.10", "O 1.49 -1.24 -2.82", "O 1.32 0.43 0.79", "O -0.97 2.09 -0.44", "O -0.12 -0.26 -1.63"], "next_state_found": {"method": "HSE06", "higher_by_eV": {"HSE06": 0.05}, "net_spin_μB": 2, "structure": "One Zr lies between the sites, with 6 O at 1.90 to 2.85 Å. One Ga lies 0.30 Å from a 4-fold site of Si, with 4 O at 1.76 to 1.97 Å. A 4-fold site of Si is empty, 1.05 Å from the Zr and 2.91 Å from the Ga. Those two atoms are 3.91 Å apart. Its largest moments, in μB, are 0.93 on O and 0.84 on O."}}, {"method": "HSE06", "charge": 0, "stable_for_fermi_levels_eV": [0.29, 1.66], "net_spin_μB": 1, "structure": "One Ga lies 0.56 Å from a 4-fold site of Si, with 4 O at 1.75 to 1.93 Å. One Zr lies 0.31 Å from a 4-fold site of Si, with 4 O at 1.90 to 2.05 Å. Those two atoms are 3.39 Å apart. Its largest moments, in μB, are 0.80 on O and 0.17 on O.", "energy_eV": {"HSE06": -6690.917}, "of_which_Kumagai_Oba_correction_eV": 0, "nearest_atoms": ["Ga -0.39 1.36 0.94", "Zr 0.39 -1.36 -0.94", "O -0.91 2.78 0.06", "O 1.34 1.03 1.17", "O -1.32 0.40 2.14", "O -0.51 -2.80 -1.79", "O 1.58 -2.10 0.36", "O 1.52 -0.66 -2.31", "O -1.01 -0.01 -0.27"], "next_state_found": {"method": "HSE06", "higher_by_eV": {"HSE06": 0.16}, "net_spin_μB": 1, "structure": "One Zr lies on a 4-fold site of Si, with 4 O at 1.90 to 2.06 Å. One Ga lies 0.33 Å from a 4-fold site of Si, with 4 O at 1.76 to 1.92 Å. Those two atoms are 3.53 Å apart. Its largest moments, in μB, are 0.89 on O."}}, {"method": "HSE06", "charge": -1, "stable_for_fermi_levels_eV": [1.66, 7.78], "net_spin_μB": 0, "structure": "One Ga lies 0.32 Å from a 4-fold site of Si, with 4 O at 1.79 to 1.81 Å. One Zr lies on a 4-fold site of Si, with 4 O at 1.86 to 1.96 Å. Those two atoms are 3.27 Å apart.", "energy_eV": {"HSE06": -6689.261}, "of_which_Kumagai_Oba_correction_eV": 0.191, "nearest_atoms": ["Ga -0.42 1.27 0.95", "Zr 0.42 -1.27 -0.95", "O -1.00 2.83 0.30", "O -1.31 0.61 2.37", "O 1.34 1.25 1.36", "O -0.72 0.11 -0.41", "O -0.68 -2.71 -1.67", "O 1.62 -0.66 -2.36", "O 1.58 -1.94 0.47"], "next_state_found": {"method": "HSE06", "higher_by_eV": {"HSE06": 0.05}, "net_spin_μB": 0, "structure": "One Ga lies on a 4-fold site of Si, with 4 O at 1.79 to 1.81 Å. One Zr lies on a 4-fold site of Si, with 4 O at 1.86 to 1.96 Å. Those two atoms are 3.30 Å apart."}}, {"method": "HSE06", "charge": -2, "stable_for_fermi_levels_eV": null, "net_spin_μB": 1, "structure": "One Ga lies on a 4-fold site of Si, with 4 O at 1.78 to 1.83 Å. One Zr lies on a 4-fold site of Si, with 4 O at 1.94 to 2.04 Å. Those two atoms are 3.14 Å apart. Its largest moments, in μB, are 0.60 on Zr.", "energy_eV": {"HSE06": -6680.77}, "of_which_Kumagai_Oba_correction_eV": 1.089}], "search": {"charges_tried": [-3, -2, -1, 0, 1, 2], "r2SCAN_relaxations_in_the_small_cell": 266, "r2SCAN_relaxations_in_the_main_cell": 50, "HSE06_relaxations": 28}, "host_crystal": {"lattice": "relaxed in r²SCAN", "primitive_cell_Å": ["4.9208 0.0000 0.0000", "-2.4604 4.2615 0.0000", "0.0000 0.0000 5.4165"], "atoms_Å": ["Si 2.3079 0.0000 3.6110", "Si -1.1539 1.9987 1.8055", "Si 1.3064 2.2628 0.0000", "O -1.0889 3.1153 2.9720", "O 0.3069 1.7608 1.1665", "O 0.7820 3.6469 4.7775", "O 3.2424 0.6146 2.4444", "O 1.3715 1.1462 4.2499", "O 2.7673 2.5007 0.6389"], "static_permittivity_in_r2SCAN_xx_yy_zz": [4.4, 4.4, 4.6], "supercells": {"small": {"atoms": 72, "nearest_image_Å": 10.1}, "main": {"atoms": 144, "nearest_image_Å": 13, "matrix": [[-2, 1, 0], [-2, -3, 0], [2, 1, 2]], "k_point": [0.23, -0.23, -0.25]}, "large": {"atoms": 288, "nearest_image_Å": 16.9}}}, "notes_on_the_results": {"notes_with_values_in_HSE06_unless_they_name_another_method": ["Ga_Si–Zr_Si(-3) has a state in which atoms of the host have left their sites, which isn't counted, whether the host or a guest holds the further electrons. It would lie under the more positive charges for a Fermi level above 7.68 eV.", "Ga_Si–Zr_Si(+1) has a state in which atoms of the host have joined or left their sites to take the further holes, which isn't counted. It would lie under the less positive charges for a Fermi level below 1.49 eV. The state that is given lies 1.20 eV above it.", "Ga_Si–Zr_Si(+2) has a state in which atoms of the host have joined or left their sites to take the further holes, which isn't counted. It would lie under the less positive charges for a Fermi level below 1.17 eV.", "Zr_Si(-2) has a state in which atoms of the host have left their sites to take the further electrons, which isn't counted. It would lie under the more positive charges for a Fermi level above 7.19 eV."]}, "run_times": ["search of many r²SCAN relaxations, four at a time, in the small cell, 8 runs (72 atoms): 618 to 1,761 s each on 16 vCPUs (AMD EPYC, Intel Xeon).", "r²SCAN relaxation, in the main cell, 51 runs: 29 to 248 s each on 8 vCPUs (AMD EPYC, Intel Xeon).", "HSE06 band edges, in the primitive cell (9 atoms): 14 s on 32 vCPUs (AMD EPYC).", "r²SCAN band edges, in the primitive cell, 2 runs (9 atoms): 5 to 16 s each on 32 vCPUs (AMD EPYC).", "HSE06 relaxation, in the main cell, 29 runs: 5 to 25 s each on one H100.", "HSE06 relaxation, in the main cell, which ended unfinished: 33 s on one H100.", "r²SCAN relaxation, in the large cell: 27 s on 32 vCPUs (AMD EPYC).", "r²SCAN relaxation, in the large cell, 3 runs: 6 to 11 s each on one H100.", "PBE0 relaxation, in the main cell, 4 runs: 5 to 8 s each on one H100.", "PBE0 band edges, in the primitive cell (9 atoms): 12 s on 32 vCPUs (AMD EPYC)."]}